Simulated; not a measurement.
{"formula": "CH3KN2O", "space_group": "Pbca", "property": "spin–orbit splittings at the band edges", "method": {"name": "r²SCAN with spin–orbit coupling", "program": "dft", "known_error": "In our tests on 11 semiconductors with no atom heavier than tellurium, r²SCAN's split-off energies were typically 5% under the measured ones (in Carrier and Wei, arXiv:cond-mat/0403409), while its gaps are usually too narrow, and its spin splittings have had only one test against measurement (Sakano et al., arXiv:1205.3005)."}, "notes": ["The bands, and so the gap, were made self-consistent with spin–orbit coupling, with no atom moved.", "The crystal has an inversion, which with time reversal keeps every level twofold, so no band's spins are split.", "Coordinates of k are in the reciprocal axes of the conventional cell.", "The remaining notes are on the crystal's structure and ground state.", "The gap in r²SCAN+rVV10 is typically 20 to 30% too narrow, by our tests."], "structure": {"cell": {"a": 7, "b": 7.096, "c": 13.443}, "sites": [["K", "8c", 0.1036, 0.046, 0.1913], ["C", "8c", 0.1157, 0.2124, 0.4042], ["O", "8c", 0.0365, 0.6237, 0.1229], ["N", "8c", 0.155, 0.2089, 0.5054], ["N", "8c", 0.2206, 0.1928, 0.8401], ["H", "8c", 0.108, 0.0918, 0.5422], ["H", "8c", 0.167, 0.6328, 0.8763], ["H", "8c", 0.2156, 0.7417, 0.0279]], "relaxed_in": "r²SCAN+rVV10", "starting_structure": "a calculated one from the Materials Project"}, "values": {"r²SCAN_gap_without_the_coupling_eV": 5.14, "r²SCAN_gap_with_the_coupling_eV": 5.14, "valence_top_at": "near k = (0, 0, 0.33)", "conduction_bottom_at": "Γ", "valence_spin_splitting_meV": 0, "valence_spin_splitting_coefficient_α_eV_Å": 0, "conduction_spin_splitting_meV": 0, "conduction_spin_splitting_coefficient_α_eV_Å": 0}, "ground_state": {"method": "r²SCAN+rVV10", "program": "dft", "energy_above_hull_meV_per_atom": 31, "magnetic_order": "none"}, "notes_on_the_results": {"notes": ["Without the coupling, neither edge is a threefold level that lies clear of the other bands, so no split-off energy is given."]}, "run_times": {"this_property": ["r²SCAN single point, 2 runs (64 atoms): 9 s (18 k-points) and 18 s (64 k-points) on 16 vCPUs (AMD EPYC).", "r²SCAN single point with band energies, 2 runs (64 atoms, 18 k-points): 12 s (bands at 8 k-points) and 20 s (bands at 36 k-points) on 16 vCPUs (AMD EPYC).", "r²SCAN+SOC single point with band energies (64 atoms, 18 k-points, with a search for the band edges over many further k-points): 37 s on 16 vCPUs (AMD EPYC).", "Together these used 26 vCPU-minutes."]}}